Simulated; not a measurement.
{"step": "C2H5* → CH3* + CH2*", "face": "δ-Ni₂Si(100)", "about": "Part of a network of reactions for the thermal atomic layer deposition of Ni2Si on itself. The slab was cut from the crystal at rev-vdW-DF2's lattice (a = 5.016, b = 3.715, c = 7.040 Å), and is 6.9 Å thick, with its lowest 44% of atoms held and Ni outermost. In rev-vdW-DF2 it had the lowest surface energy, by only 1 to 3%, of 57 endings of 9 low-index faces that aren't polar, each in its smallest cell, at chemical potentials midway between those of the film's equilibria with its two neighbouring solids. In rev-vdW-DF2's tests of this slab with Cl, CO and an adatom, a finer k-mesh than the energies' moved an energy of adsorption by up to 0.007 eV (0.5%), a wider cell (where the site was the same) by 0.009 eV (0.7%), and more held layers by 0.07 eV (5.0%), where the percentages are of those energies' mean size. The film is taken to be this form of the crystal, though it may grow in another, or be amorphous.", "method": "Plane-wave PAW DFT in our DFT code. rev-vdW-DF2 made the structures and vibrations, from starts that learned potentials proposed, and r²SCAN+rVV10, optB88-vdW and RPBE are single points on those structures. optB88-vdW is close kin to rev-vdW-DF2, so their agreement shows little, and RPBE has no dispersion, so it binds large fragments too weakly. A star marks what is adsorbed. Each fragment is alone in its cell on a clean face, where a film that grows is crowded and rough. Energies are electronic, with no zero-point energy unless they say so. The slab is Ni48Si24, with its lowest 32 atoms held, in a cell of 1.05 nm² by 22.5 Å, with a dipole correction. Its k-mesh is 2×2 shifted for structures and 3×3 for energies, which are extrapolated from a Gaussian smearing of 0.2 eV. Each energy had a search for lower electronic states. rev-vdW-DF2's also tested for a magnet, and the other methods have spin only where it found one. Wavenumbers are with the slab held still, so by the reduced mass the stretch of a bond to one of its atoms is too low, by up to about half where that atom is much the lighter. Reactants and products are each at their lowest found, and apart, from runs that aren't among those timed here. Atoms count as bonded within 1.22 times the sum of their covalent radii plus 0.1 Å, and hollows of different stacking aren't told apart.", "search": "The learned potential PET-MAD began 18 scans and 40 guesses with the bonds half made, and refined the lowest, which it also tried at 24 other places. Another learned potential climbed from 32 copies of the lowest tops. DFT tried 2 of the lowest paths, and a lower one may exist. Moves between sites and conformers are taken to be faster than the step. One calculator jumped between all these structures, which is the likely cause of any warning on its trajectory's energy.", "known_errors": ["Against 15 barriers of small molecules on Ru, Rh, Ir and NiAl, derived from measurements (three are those of functionals that match molecular beams, one of them RPBE), the mean absolute error was 0.41 eV (46% of the mean size) in rev-vdW-DF2, 0.50 (55%) in r²SCAN+rVV10, 0.35 (39%) in optB88-vdW and 0.16 (18%) in RPBE. On average rev-vdW-DF2 put the 7 from the gas 0.56 eV (77%) too low, the 5 splittings on the surface 0.29 eV (31%) too low and the 3 recombinations 0.28 eV (22%) too high. In rev-vdW-DF2, 29 differences between them of over 0.2 eV (0.87 on average) were 58% off, and 86% had the right sign. So rev-vdW-DF2 missed our pass mark (0.2 eV and 25%, with differences under 50% off and 85% right in sign). RPBE met it. Trends between faces are barely tested. No measured case had a halogen, a precursor or a large ligand, or was on Mo or a silicide.", "A random 162 steps were searched again on PET-MAD alone, about three times as hard and from another seed. In rev-vdW-DF2 its top was over 0.1 eV lower (about 14% of a typical barrier) in 24, and that much higher in 11. Only 10 of the lower ones were converged saddles that lead to the products, and those were at most 0.5 eV lower.", "As a test of the program alone, VASP made r²SCAN+rVV10 single points on the same structures for 1099 steps of smaller fragments without spin. Its barriers differed from our DFT code's by a mean 0.004 eV (0.6% of their mean size), and by at most 0.03."], "outcome": "The top is a saddle that was converged on DFT's forces, with a negative curvature along its mode. DFT relaxations from its two sides gave the structures before and after it. Those could stop at 0.05 eV/Å, so either may be a shelf and no true minimum.", "top_above_the_reactants_eV": {"rev-vdW-DF2": 1.0, "r²SCAN+rVV10": 1.02, "optB88-vdW": 1.03, "RPBE": 1.01, "range": "0.03 eV, 3% of their mean size (0.03 eV without RPBE)"}, "reaction_energy_eV": {"rev-vdW-DF2": 0.41, "r²SCAN+rVV10": 0.32, "optB88-vdW": 0.43, "RPBE": 0.47, "range": "0.15 eV, 37% of their mean size (0.11 eV without RPBE)", "signs": "agree"}, "rates": {"about": "By transition-state theory, at kT/h over the highest in free energy of the top and the two sides, with no tunnelling, diffusion or count of equivalent paths. Where two fragments meet, a constant is per site, and is to be multiplied by both coverages. The adsorbate's atoms vibrate harmonically on a rigid slab, with imaginary modes and those under 50 cm⁻¹ raised to that, which understates the entropy of what is loosely bound.", "°C": [200, 300, 400], "forward": {"rev-vdW-DF2_zero_point_change_to_the_top_eV": -0.08, "rev-vdW-DF2_prefactor_over_the_top_at_300_°C_per_s": "9.7e+12", "log10_rate_constant_per_s": {"rev-vdW-DF2": [3.1, 4.9, 6.2], "r²SCAN+rVV10": [2.9, 4.7, 6.0], "optB88-vdW": [2.8, 4.7, 6.0], "RPBE": [3.0, 4.8, 6.1], "range": [0.3, 0.2, 0.2], "range_without_RPBE": [0.3, 0.2, 0.2]}}, "backward": {"rev-vdW-DF2_zero_point_change_to_the_top_eV": 0.02, "rev-vdW-DF2_prefactor_over_the_top_at_300_°C_per_s": "2.2e+13", "log10_rate_constant_per_s": {"rev-vdW-DF2": [6.9, 8.0, 8.8], "r²SCAN+rVV10": [5.7, 7.0, 8.0], "optB88-vdW": [6.7, 7.9, 8.7], "RPBE": [7.4, 8.4, 9.2], "range": [1.7, 1.4, 1.2], "range_without_RPBE": [1.2, 1.0, 0.8]}}}, "in_rev-vdW-DF2": {"apart": {"C2H5*": "C to 1 Ni and 1 Si; H to 1 Ni", "CH2*": "C to 1 Ni and 1 Si", "CH3*": "C to 1 Ni and 1 Si; H to 1 Ni"}, "along_the_path": {"before": {"eV_against_the_top_on_the_structures_mesh": -0.82, "parting_C1–C4_Å": 1.51, "bonded": "C to 1 Ni (×2); H to 1 Ni"}, "top": {"eV_against_the_top_on_the_structures_mesh": 0.0, "parting_C1–C4_Å": 2.12, "bonded": "C to 1 Ni and 1 Si; C to 1 Ni"}, "after": {"eV_against_the_top_on_the_structures_mesh": -0.32, "parting_C1–C4_Å": 3.11, "bonded": "C to 1 Ni and 1 Si; C to 2 Ni"}}, "at_the_top": {"bonds_to_the_slab_Å": {"C1–Si(s)": [1.93], "C1–Ni(s)": [1.97], "C4–Ni(s)": [2.0]}, "own_bonds_Å": {"C1–H2": 1.1, "C1–H3": 1.1, "C4–H5": 1.11, "C4–H6": 1.09, "C4–H7": 1.09}, "bader_charge_e": -0.7, "bader_charges_e": {"C1": -0.72, "H2": 0.04, "H3": 0.04, "C4": -0.16, "H5": 0.04, "H6": 0.03, "H7": 0.02}, "work_function_eV": {"clean": 4.95, "with_it": 4.55}, "d_band_centre_of_the_bonded_atoms_when_clean_eV": -1.33, "largest_move_of_a_slab_atom_Å": 0.18, "wavenumbers_cm-1": "358i 53 147 175 246 389 511 678 684 802 913 973 1150 1336 1359 1398 2836 2986 3027 3067 3091", "structure_Å": "C1 0.00 0.00 1.21; H2 -0.88 0.40 1.72; H3 0.42 -0.86 1.74; C4 1.36 1.32 2.16; H5 2.02 2.18 1.89; H6 0.56 1.69 2.81; H7 1.95 0.54 2.64; Si(s) -0.41 -0.45 -0.62; Ni(s) 1.16 1.21 0.17"}}, "run_times": ["a search for a fragment's poses with the learned potential PET-MAD (79 atoms): 273 s on 16 vCPUs (AMD EPYC).", "a search for a step's saddles with the learned potential PET-MAD (79 atoms): 1,019 s on 16 vCPUs (AMD EPYC).", "rev-vdW-DF2 search for a saddle and its ends in our DFT code, with the learned potential PET-MAD choosing the steps (79 atoms): 411 s on 16 vCPUs (AMD EPYC).", "rev-vdW-DF2 relaxation of a slab in our DFT code (72 atoms): 23 s on 16 vCPUs (AMD EPYC).", "rev-vdW-DF2 single point on a slab in our DFT code, with a search for lower electronic states, 3 runs (72 to 79 atoms): 21 to 200 s each on 16 vCPUs (AMD EPYC).", "r²SCAN+rVV10 single point on a slab in our DFT code, with a search for lower electronic states, 2 runs (72 to 79 atoms): 89 to 108 s each on 16 vCPUs (AMD EPYC).", "optB88-vdW single point on a slab in our DFT code, with a search for lower electronic states, 2 runs (72 to 79 atoms): 32 to 35 s each on 16 vCPUs (AMD EPYC).", "RPBE single point on a slab in our DFT code, with a search for lower electronic states, 2 runs (72 to 79 atoms): 26 to 117 s each on 16 vCPUs (AMD EPYC, Intel Xeon).", "searches for saddles and their ends with a learned potential, and not DFT (79 atoms): 20 s on one shared H100.", "rev-vdW-DF2 force constants of an adsorbate by finite differences in our DFT code, 2 runs (79 atoms): 264 to 271 s each on 16 vCPUs (AMD EPYC)."]}